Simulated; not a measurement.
{"formula": "Y5SeS5", "space_group": "C2/m", "property": "relaxed structure and formation energy", "method": {"name": "r²SCAN", "program": "dft", "known_error": "On compounds other than oxides and halides in our tests, it missed measured formation enthalpies by 0.06 eV per atom and volumes by 1.6% on average. Its competing phases and elements may have used one too. Put on one zero, their energies agreed within 0.13 meV per atom in nine of ten, but about one magnetic run in fifty ended in another state."}, "notes": ["A learned potential took the relaxation's first steps, and DFT finished it. No distortion of lower symmetry was looked for, except any that an order of spins or orbitals brings, so the crystal may be unstable against one.", "The hull is built from a list of measured and predicted phases of these elements, in the same method. Most of those were relaxed by a learned potential and then loosely by DFT, which in a few left the potential's cell as it was.", "In our tests the cohesive energies of 22 transition metals missed by 0.4 eV per atom on average, and a compound carries its elements' errors in proportion.", "The states at the Fermi level are averaged over about 0.1 eV.", "A label such as Y1 counts that element's sites, in the structure's order.", "The formation energy is relative to hcp Y (ferromagnetic in r²SCAN, unlike the real metal; the moments lower that metal by about 40 meV per Y atom), trigonal Se and orthorhombic S₈.", "Our list of phases has no other structure of this formula, so none was compared."], "values": {"formation_energy_eV_per_atom": -2.298, "energy_above_hull_meV_per_atom": 33, "cohesive_energy_eV_per_atom": 5.74, "band_gap_eV": 0.0, "states_at_fermi_level_per_eV_per_atom": 0.3, "unenhanced_sommerfeld_coefficient_mJ_per_K2_per_mol_of_atoms": 0.72, "density_g_per_cm3": 4.4, "volume_Å3_per_atom": 23.47, "magnetic_order": "none", "dimensions_of_bonding": 3, "is_polar": false, "nearest_neighbours_Å": {"Y–S": 2.69, "Y–Se": 2.78}, "neighbours": {"Y1": "4 S (2 at 2.78 and 2 at 2.80 Å) and 2 Se at 2.78 Å [YS₄Se₂ octahedron]", "Y2 and Y3": "5 S at 2.69 to 2.81 Å and 1 Se at 2.80 to 2.85 Å [YS₅Se octahedron, angles 86 to 94°]", "Se": "6 Y (2 at 2.78, 2 at 2.80 and 2 at 2.85 Å)", "S1": "4 Y (2 at 2.69 and 2 at 2.73 Å)", "S2": "5 Y (1 at 2.74, 1 at 2.75 and 3 at 2.78 Å)", "S3": "5 Y (2 at 2.78, 1 at 2.80 and 2 at 2.81 Å)"}, "shortest_distances_of_other_pairs_Å": {"Y–Y": 3.78}, "lowest_mixture_of_other_formulas": [{"formula": "Y5S6", "space_group": "C2/m", "share_of_atoms": 0.833, "formation_energy_eV_per_atom": -2.368, "structure_is_from": "Alexandria"}, {"formula": "Y5Se6", "space_group": "C2/m", "share_of_atoms": 0.167, "formation_energy_eV_per_atom": -2.145, "structure_is_from": "Alexandria"}], "energy_above_that_mixture_meV_per_atom": 33}, "structure": {"cell": {"a": 12.426, "b": 5.556, "c": 7.875, "beta": 108.24}, "sites": [["Y", "2a", 0, 0, 0], ["Y", "4i", 0.3322, 0, 0.6561], ["Y", "4i", 0.3378, 0, 0.1794], ["Se", "2b", 0, 0.5, 0], ["S", "2d", 0, 0.5, 0.5], ["S", "4i", 0.1666, 0, 0.3314], ["S", "4i", 0.1723, 0, 0.8413]], "relaxed_in": "r²SCAN", "before_relaxation": {"source": "a calculated one from the Alexandria database", "space_group": "C2/m", "cell": {"a": 12.447, "b": 5.574, "c": 7.893, "beta": 108.2}, "sites": [["Y", "2a", 0, 0, 0], ["Y", "4i", 0.3319, 0, 0.6558], ["Y", "4i", 0.3369, 0, 0.1793], ["Se", "2b", 0, 0.5, 0], ["S", "2d", 0, 0.5, 0.5], ["S", "4i", 0.1656, 0, 0.3321], ["S", "4i", 0.172, 0, 0.8408]]}}, "notes_on_the_results": {"notes": ["Through its 2 Se and 4 S, Y1 shares edges with 10 Y, and corners with 6 Y (Y–S/Se–Y 176 to 180°). Through its 1 Se and 5 S, Y2 shares edges with 9 Y, and corners with 6 Y (Y–S/Se–Y 176 to 180°). Through its 1 Se and 5 S, Y3 shares edges with 10 Y, and corners with 4 Y (Y–S/Se–Y 173 to 180°).", "The relaxed crystal is itself among the listed phases, one from Alexandria.", "No lower state came from starting with parallel spins."]}, "run_times": {"relaxation_and_ground_state": ["The learned potential PET-MAD, first guess at the structure, which DFT may not use (11 atoms): 10 s on 4 vCPUs (AMD EPYC).", "r²SCAN single point, 2 runs (11 atoms): 11 s (147 k-points, light settings) and 16 s (36 k-points, spin-polarised) on 4 vCPUs (AMD EPYC).", "r²SCAN single point, 3 runs (11 atoms): from 8 s (405 k-points) to 9 s (147 k-points, spin-polarised, light settings) on 16 vCPUs (AMD EPYC), summing to 25 s.", "r²SCAN relaxation (11 atoms, 180 k-points, 5 steps): 10 s on 16 vCPUs (AMD EPYC).", "r²SCAN single point with band energies (11 atoms, 200 k-points, bands at 282 k-points): 18 s on 16 vCPUs (AMD EPYC).", "Together these used 17 vCPU-minutes."]}}